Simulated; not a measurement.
{"formula": "K3SeF", "space_group": "Pm-3m", "property": "refractive index and optical absorption", "method": {"name": "r²SCAN+rVV10 by independent particles, moved to HSE06's gap, without excitons, local fields, phonons or spin–orbit coupling", "program": "dft", "known_error": "In our tests on 54 crystals with direct gaps over 1.2 eV, it missed the refractive index measured below the gap by 3% on average, while Abbe numbers were about a quarter too high, and absorption near the edge was often only half the measured."}, "notes": ["The onsets share the error of HSE06's gap. In our tests on 150 semiconductors to which it gave 1 to 4 eV, HSE06 missed the measured gap by 0.3 eV on average, and was up to about 1 eV too narrow in ionic ones.", "The remaining notes are on the crystal's structure and ground state.", "The gap in r²SCAN+rVV10 is typically 20 to 30% too narrow, by our tests."], "caution": "Some of these results are doubtful; see the notes after them.", "structure": {"cell": {"a": 5.055}, "sites": [["K", "3c", 0, 0.5, 0.5], ["Se", "1a", 0, 0, 0], ["F", "1b", 0.5, 0.5, 0.5]], "relaxed_in": "r²SCAN+rVV10", "starting_structure": "a calculated one from the Alexandria database"}, "values": {"refractive_index_at_long_wavelengths": 1.81, "electronic_permittivity": 3.29, "refractive_index_at_589_nm": 1.88, "abbe_number": 15, "onset_of_direct_absorption_at_1_per_μm_eV": 3.41, "onset_above_band_gap_eV": 0.02, "onset_of_direct_absorption_at_10_per_μm_eV": 4.2, "direct_absorption_at_589_nm_per_μm": 0, "efficiency_of_an_ideal_solar_cell_0.5_μm_thick_by_direct_absorption_percent": 1.6}, "ground_state": {"method": "r²SCAN+rVV10", "program": "dft", "energy_above_hull_meV_per_atom": 0, "magnetic_order": "none"}, "notes_on_the_results": {"notes": ["Every transition is moved up by 0.40 eV, which makes the least direct gap 3.39 eV, as in HSE06. That is also its band gap.", "The transition across r²SCAN+rVV10's least direct gap, at Γ, is allowed: its Kane energy 2|p|²/m is 5.84 eV, as a mean over polarisations. That is summed over the 3 transitions within about 0.03 eV of the lowest.", "Up to 10 eV, the mean ε₂, smoothed by 0.1 eV, has a peak of 6.7 at 6.3 eV.", "Spin–orbit coupling, which is left out, narrows the least direct gap by 0.11 eV, and may move the onsets by as much."]}, "run_times": {"this_property": ["HSE06 single point with band energies (5 atoms, 5×5×5 k-mesh, bands at 3 k-points): 17 s on 16 vCPUs (Intel Xeon).", "r²SCAN+rVV10 single point with independent-particle optics (5 atoms, 128 k-points, 50 bands, k·p interpolation between the k-points): 9 s on 4 vCPUs (Intel Xeon).", "r²SCAN+rVV10 single point with independent-particle optics (5 atoms, 128 k-points, 1 k-point for the optics, 11 empty bands): 6 s on 4 vCPUs (Intel Xeon).", "Together these used 5.5 vCPU-minutes."]}}